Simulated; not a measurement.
{"formula": "ZnInGaO4", "crystal": "ordered InGaZnO4", "space_group": "R3m", "property": "how much a point defect lowers the lattice thermal conductivity", "of": {"defect": "Sr on Zn's site", "site": "3a (0, 0, -0.0004)", "charge": 0, "unpaired_electrons": 0, "guest's_distance_from_that_site_in_r²SCAN_Å": 0.06, "masses_amu": {"Sr": 87.6, "Zn": 65.4}, "1e20_per_cm3_as_percent_of_the_atoms": 0.12}, "series": ["Defects on Zn's site in ordered InGaZnO4, at a charge of 0, as scatterers of heat", "Sr on Zn's site in ordered InGaZnO4, at each charge, as a scatterer of heat", "Sr on Zn's site in different crystals, at a charge of 0, as a scatterer of heat"], "method": {"programs": "VASP 6.6.1 for the forces, phono3py 4.13 for three-phonon scattering and the Boltzmann equation, FourPhonon 1.3 for four-phonon scattering, and our own scripts for the sum over the three lowest branches, isotope scattering (by Tamura's formula), relaxations, force constants and T-matrix", "steps": ["The defect's spin and starting structure were taken from a separate search of ours in VASP, among several structures.", "It was relaxed in r²SCAN in supercells of 63 and 175 sites, and from r²SCAN's structure in HSE06 and in PBEsol in 63, each at that method's own lattice constants. Its distances and stretching constants are given for the large supercell in r²SCAN, and for the small one in the other two.", "In each of those, force constants were calculated for the guest and its first neighbours, and for any far-moved or spin-bearing atoms and their neighbours, by moves of ±0.02 Å, with symmetry used for equivalent atoms. In r²SCAN's small supercell that was done for the nearest 18 atoms, out to about the second neighbours, and every method takes the outer ones' part from there. HSE06 and PBEsol take the change from the small supercell to the large one from r²SCAN. Further out, to about 9 Å, the change in the force constants comes from the defect's strain and the pure crystal's third-order constants.", "Each phonon's rate of scattering is the T-matrix's, which holds to all orders for one defect in an endless crystal (after Mingo and others, 2010). It's averaged over the defect's orientations, multiplied by the concentration, and added to the phonon's other rates. A rate that is given for a frequency is a weighted mean over the phonons within about 12% of it, each scaled to it as the fourth power (or within about 20% and as the square, for the pure crystal's). So near a sharp resonance it can be far from the rate at that very frequency. Mass and bonds interfere, so their separate parts don't add up to the whole. A resonance here is a frequency at which one scattering channel's phase shift rises through an odd multiple of π/2, where that channel scatters as strongly as it can. It may be sharp or very broad, and is counted only if the shift goes on by at least 0.1π before it falls back. The shifts are found with the crystal's spectrum smoothed over about 0.2% of its highest frequency, so a resonance that needs a sharper feature of that spectrum, such as a flat band's edge, isn't counted. In 200 tests on coarser grids of frequencies and wavevectors, 96% gave the same result within 3%. In the others the lowest resonance moved by up to 60%, or was found on only one grid.", "The pure crystal was relaxed in each method, at 0 K and with no thermal expansion. HSE06's was relaxed in r²SCAN with the hybrid's change in the forces and stress added, as found in a supercell of 63 atoms.", "Its harmonic force constants come from moving each atom by ±0.02 Å, in r²SCAN in a supercell of 224 atoms. HSE06's and PBEsol's are those, plus the method's own difference from r²SCAN in 63 atoms. Each supercell has one k-point, away from Γ, and a cutoff of 420 eV. The dipoles' long-range part has VASP's Born charges in PBEsol, and the electronic permittivity in r²SCAN from our DFT code. It's multiplied by 1.07 in HSE06 and 0.89 in PBEsol, as fitted to their distant force constants.", "Its third- and fourth-order constants were fitted to the forces in small, randomly shaken supercells, in r²SCAN and in PBEsol. HSE06 has no fit of its own. It takes r²SCAN's, with the third order multiplied by 0.97, the ratio of the two methods' cubic forces in one shaken supercell.", "The conductivity is the lattice's alone, with three-phonon, four-phonon and natural isotope scattering, and is a mean over directions unless one is named. Relaxation times were summed over a mesh of 4,761 wavevectors, except in the three lowest branches, which our own script summed over 6,000 distinct ones that crowd towards Γ. There the three- and four-phonon rates are interpolated, with the three-phonon ones near Γ calculated on meshes two and four times as fine. For longer waves than were calculated, both are taken to fall as the square of the frequency. What the full solution of the Boltzmann equation adds to the relaxation times' result was taken from a mesh of 729 wavevectors, and the tunnelling between branches was added."], "known_error": "This method missed our pass mark against measurements at 300 K. For 11 impurities that give few free carriers, r²SCAN's added thermal resistivity is typically off by a factor of 1.6, either way, where the mark was 1.5. The worst three are off by 2.5 to 3, and the conductivity itself typically by 22%. Of 21 pairs of their samples that differ clearly, 15 are in the right order. A twelfth impurity gave no result. No oxide is in that check. The change in the force constants is cut off beyond the nearest atoms, in every method alike. Against r²SCAN's own forces for a frozen sound wave, on ten dopants, that put the bonds' part of the scattering off by about 10% in the middle of the acoustic band, and by a typical factor of 1.5 (2.7 at worst) at the lowest frequencies tested, either way. Against published calculations of 12 defects, r²SCAN's added resistivity is within 40% for nine. For three shallow dopants it's about two to four times smaller than theirs, which we haven't explained."}, "results": {"r²SCAN": {"mean_conductivity_at_300_K_W_per_m_K": {"pure": 24.6, "1e17 per cm³": 24.6, "1e18 per cm³": 24.3, "1e19 per cm³": 22.5, "1e20 per cm³": 16.4, "1e21 per cm³": 8.29}, "defects_per_cm3_that_lower_it_by": {"a tenth": 1.2e+19, "half": 3.1e+20}, "with_1e20_defects_per_cm3": {"fall_at_300_K_percent": 33, "added_thermal_resistivity_at_300_K_m_K_per_kW": 20, "conductivity_at_300_K_with_part_of_the_scattering_W_per_m_K": {"the change of mass alone": 24.0, "the change of the bonds alone": 17.0}, "other_conductivities_W_per_m_K": {"across c, at 300 K": {"pure": 27.8, "with_defects": 18.5}, "along c, at 300 K": {"pure": 18.2, "with_defects": 12.3}, "at 200 K": {"pure": 43.5, "with_defects": 24.8}, "at 400 K": {"pure": 17.2, "with_defects": 12.4}, "at 600 K": {"pure": 10.6, "with_defects": 8.39}, "with boundaries that limit free paths to 20 nm, at 300 K": {"pure": 5.76, "with_defects": 4.88}, "with boundaries that limit free paths to 100 nm, at 300 K": {"pure": 10.4, "with_defects": 7.52}, "with boundaries that limit free paths to 1000 nm, at 300 K": {"pure": 17.0, "with_defects": 10.7}}, "below_which_half_of_the_heat_is_carried_by_relaxation_times_at_300_K": {"frequency_THz": {"pure": 1.7}, "free_path_nm": {"pure": 180}}, "mean_scattering_rates_of_phonons_at_300_K_per_ns": {"0.5 THz": {"by_the_defects": 0.22, "by_their_mass_alone": 0.00063, "by_their_bonds_alone": 0.21, "in_the_pure_crystal": 1.8}, "1 THz": {"by_the_defects": 5.4, "by_their_mass_alone": 0.012, "by_their_bonds_alone": 4.6, "in_the_pure_crystal": 8.0}, "1.5 THz": {"by_the_defects": 84, "by_their_mass_alone": 0.077, "by_their_bonds_alone": 57, "in_the_pure_crystal": 21}, "2 THz": {"by_the_defects": 190, "by_their_mass_alone": 0.36, "by_their_bonds_alone": 130, "in_the_pure_crystal": 37}, "3 THz": {"by_the_defects": 67, "by_their_mass_alone": 4.9, "by_their_bonds_alone": 68, "in_the_pure_crystal": 130}, "4 THz": {"by_the_defects": 45, "by_their_mass_alone": 13, "by_their_bonds_alone": 38, "in_the_pure_crystal": 170}}}, "lowest_resonance": {"frequency_THz": 2.1}, "the_guest's_neighbours": [{"to": "1 O", "distance_Å": 2.26, "stretching_constant_eV_per_Å2": 8.2}, {"to": "3 O", "distance_Å": 2.32, "stretching_constant_eV_per_Å2": 6.3}, {"to": "1 O", "distance_Å": 2.53, "stretching_constant_eV_per_Å2": 1.9}], "Zn's_neighbours_in_the_pure_crystal": [{"to": "1 O", "distance_Å": 1.97, "stretching_constant_eV_per_Å2": 5.5}, {"to": "3 O", "distance_Å": 2.0, "stretching_constant_eV_per_Å2": 4.9}, {"to": "1 O", "distance_Å": 2.52, "stretching_constant_eV_per_Å2": -0.7}], "principal_stiffnesses_against_moving_that_atom_alone_eV_per_Å2": {"Sr": [11.2, 11.2, 17.6], "Zn in the pure crystal": [10.4, 10.4, 11.0]}}, "HSE06": {"mean_conductivity_at_300_K_W_per_m_K": {"pure": 25.5, "1e17 per cm³": 25.5, "1e18 per cm³": 25.3, "1e19 per cm³": 23.6, "1e20 per cm³": 17.8, "1e21 per cm³": 9.45}, "defects_per_cm3_that_lower_it_by": {"a tenth": 1.5e+19, "half": 4e+20}, "with_1e20_defects_per_cm3": {"fall_at_300_K_percent": 30, "added_thermal_resistivity_at_300_K_m_K_per_kW": 17, "conductivity_at_300_K_with_part_of_the_scattering_W_per_m_K": {"the change of mass alone": 24.9, "the change of the bonds alone": 18.6}, "other_conductivities_W_per_m_K": {"across c, at 300 K": {"pure": 28.7, "with_defects": 19.8}, "along c, at 300 K": {"pure": 19.1, "with_defects": 13.8}, "at 200 K": {"pure": 44.8, "with_defects": 27.2}, "at 400 K": {"pure": 17.8, "with_defects": 13.4}, "at 600 K": {"pure": 11.0, "with_defects": 9.0}, "with boundaries that limit free paths to 20 nm, at 300 K": {"pure": 5.88, "with_defects": 5.01}, "with boundaries that limit free paths to 100 nm, at 300 K": {"pure": 10.7, "with_defects": 7.86}, "with boundaries that limit free paths to 1000 nm, at 300 K": {"pure": 17.4, "with_defects": 11.5}}, "below_which_half_of_the_heat_is_carried_by_relaxation_times_at_300_K": {"frequency_THz": {"pure": 1.7}, "free_path_nm": {"pure": 180}}, "mean_scattering_rates_of_phonons_at_300_K_per_ns": {"0.5 THz": {"by_the_defects": 0.13, "by_their_mass_alone": 0.00059, "by_their_bonds_alone": 0.13, "in_the_pure_crystal": 1.7}, "1 THz": {"by_the_defects": 2.8, "by_their_mass_alone": 0.011, "by_their_bonds_alone": 2.4, "in_the_pure_crystal": 8.2}, "1.5 THz": {"by_the_defects": 41, "by_their_mass_alone": 0.068, "by_their_bonds_alone": 29, "in_the_pure_crystal": 20}, "2 THz": {"by_the_defects": 130, "by_their_mass_alone": 0.29, "by_their_bonds_alone": 66, "in_the_pure_crystal": 35}, "3 THz": {"by_the_defects": 59, "by_their_mass_alone": 3.7, "by_their_bonds_alone": 60, "in_the_pure_crystal": 120}, "4 THz": {"by_the_defects": 45, "by_their_mass_alone": 14, "by_their_bonds_alone": 38, "in_the_pure_crystal": 170}}}, "lowest_resonance": {"frequency_THz": 2.2}, "the_guest's_neighbours": [{"to": "1 O", "distance_Å": 2.24, "stretching_constant_eV_per_Å2": 8.5}, {"to": "3 O", "distance_Å": 2.3, "stretching_constant_eV_per_Å2": 6.9}, {"to": "1 O", "distance_Å": 2.53, "stretching_constant_eV_per_Å2": 1.7}], "Zn's_neighbours_in_the_pure_crystal": [{"to": "1 O", "distance_Å": 1.98, "stretching_constant_eV_per_Å2": 5.2}, {"to": "3 O", "distance_Å": 2.0, "stretching_constant_eV_per_Å2": 4.9}, {"to": "1 O", "distance_Å": 2.54, "stretching_constant_eV_per_Å2": -0.8}], "principal_stiffnesses_against_moving_that_atom_alone_eV_per_Å2": {"Sr": [11.5, 11.7, 17.3], "Zn in the pure crystal": [10.7, 10.7, 10.9]}}, "PBEsol": {"mean_conductivity_at_300_K_W_per_m_K": {"pure": 23.3, "1e17 per cm³": 23.3, "1e18 per cm³": 23.1, "1e19 per cm³": 21.5, "1e20 per cm³": 16.1, "1e21 per cm³": 8.41}, "defects_per_cm3_that_lower_it_by": {"a tenth": 1.4e+19, "half": 3.7e+20}, "with_1e20_defects_per_cm3": {"fall_at_300_K_percent": 31, "added_thermal_resistivity_at_300_K_m_K_per_kW": 19, "conductivity_at_300_K_with_part_of_the_scattering_W_per_m_K": {"the change of mass alone": 22.8, "the change of the bonds alone": 16.7}, "other_conductivities_W_per_m_K": {"across c, at 300 K": {"pure": 26.2, "with_defects": 17.9}, "along c, at 300 K": {"pure": 17.5, "with_defects": 12.3}, "at 200 K": {"pure": 41.0, "with_defects": 24.5}, "at 400 K": {"pure": 16.3, "with_defects": 12.1}, "at 600 K": {"pure": 10.2, "with_defects": 8.23}, "with boundaries that limit free paths to 20 nm, at 300 K": {"pure": 5.48, "with_defects": 4.67}, "with boundaries that limit free paths to 100 nm, at 300 K": {"pure": 9.81, "with_defects": 7.23}, "with boundaries that limit free paths to 1000 nm, at 300 K": {"pure": 16.0, "with_defects": 10.5}}, "below_which_half_of_the_heat_is_carried_by_relaxation_times_at_300_K": {"frequency_THz": {"pure": 1.6}, "free_path_nm": {"pure": 190}}, "mean_scattering_rates_of_phonons_at_300_K_per_ns": {"0.5 THz": {"by_the_defects": 0.18, "by_their_mass_alone": 0.00069, "by_their_bonds_alone": 0.18, "in_the_pure_crystal": 1.9}, "1 THz": {"by_the_defects": 4.5, "by_their_mass_alone": 0.013, "by_their_bonds_alone": 3.8, "in_the_pure_crystal": 8.4}, "1.5 THz": {"by_the_defects": 66, "by_their_mass_alone": 0.084, "by_their_bonds_alone": 43, "in_the_pure_crystal": 22}, "2 THz": {"by_the_defects": 170, "by_their_mass_alone": 0.44, "by_their_bonds_alone": 110, "in_the_pure_crystal": 40}, "3 THz": {"by_the_defects": 69, "by_their_mass_alone": 7.1, "by_their_bonds_alone": 70, "in_the_pure_crystal": 120}, "4 THz": {"by_the_defects": 40, "by_their_mass_alone": 15, "by_their_bonds_alone": 35, "in_the_pure_crystal": 190}}}, "lowest_resonance": {"frequency_THz": 2.1}, "the_guest's_neighbours": [{"to": "1 O", "distance_Å": 2.24, "stretching_constant_eV_per_Å2": 8.3}, {"to": "3 O", "distance_Å": 2.3, "stretching_constant_eV_per_Å2": 6.5}, {"to": "1 O", "distance_Å": 2.51, "stretching_constant_eV_per_Å2": 1.8}], "Zn's_neighbours_in_the_pure_crystal": [{"to": "1 O", "distance_Å": 1.97, "stretching_constant_eV_per_Å2": 5.4}, {"to": "3 O", "distance_Å": 2.0, "stretching_constant_eV_per_Å2": 4.7}, {"to": "1 O", "distance_Å": 2.52, "stretching_constant_eV_per_Å2": -0.7}], "principal_stiffnesses_against_moving_that_atom_alone_eV_per_Å2": {"Sr": [10.7, 10.8, 16.7], "Zn in the pure crystal": [10.0, 10.0, 10.5]}}}, "agreement": "At 300 K, 1e20 of these defects per cm³ lower the mean conductivity by 33% in r²SCAN, 30% in HSE06 and 31% in PBEsol. So the methods roughly agree on the added resistivity, whose largest value is 1.21 times the smallest. Beside that of the Zn that it replaces, the guest's mean stiffness is 25% higher in r²SCAN, 25% higher in HSE06 and 26% higher in PBEsol. In every method the change of the bonds alone scatters more than that of mass. The lowest resonance is at 2.1 THz in r²SCAN, 2.2 THz in HSE06 and 2.1 THz in PBEsol.", "structure": {"host": {"cell_in_Å": {"r²SCAN": {"a": 3.317, "c": 25.809}, "HSE06": {"a": 3.313, "c": 25.837}, "PBEsol": {"a": 3.317, "c": 25.791}}, "sites_in_r²SCAN": [["Zn", "3a", 0.0, 0.0, -0.0004], ["In", "3a", 0.0, 0.0, 0.2153], ["Ga", "3a", 0.0, 0.0, 0.4313], ["O", "3a", 0.0, 0.0, 0.0973], ["O", "3a", 0.0, 0.0, 0.3548], ["O", "3a", 0.0, 0.0, 0.507], ["O", "3a", 0.0, 0.0, 0.9232]], "starting_structure": "a calculated one from the Materials Project"}, "the_guest's_place_in_r²SCAN_as_fractions_of_the_cell": [0.0, 0.0, 0.997], "nearby_atoms_in_r²SCAN_in_Å_from_the_guest_with_x_along_a_and_y_in_the_plane_of_a_and_b": [["Sr", 0.0, 0.0, 0.0], ["O", 0.0, 0.0, -2.26], ["O", -1.91, -1.1, 0.72], ["O", 0.0, 2.21, 0.72], ["O", 1.91, -1.1, 0.72], ["O", 0.0, 0.0, 2.53], ["Ga", -1.7, -0.98, 2.63], ["Ga", 0.0, 1.97, 2.63], ["Ga", 1.7, -0.98, 2.63], ["Zn", 1.7, -2.94, 0.04], ["Zn", 1.69, 2.94, 0.04], ["Zn", -1.69, 2.94, 0.04], ["Zn", 3.4, 0.0, 0.04], ["Zn", -3.39, 0.0, 0.04], ["Zn", -1.7, -2.94, 0.04]]}, "notes": {"on all the methods": ["These values are for this defect alone, spread at random, with no clusters or precipitates. The higher concentrations may be far more than the crystal can dissolve.", "In r²SCAN the defect has less symmetry in the small supercell than in the large one. So where HSE06 and PBEsol split neighbours or stiffnesses that are alike in r²SCAN, that's probably their small supercell's doing.", "Spin–orbit coupling is left out.", "In r²SCAN, the added resistivity at 1e20 per cm³ changes by under 0.1% without the finest mesh of wavevectors, by relaxation times, and by 0.99% if the second neighbours' own force constants come from the strain alone.", "The real material's atoms are disordered, which scatters phonons strongly. This ordered model conducts much better, so a defect lowers its conductivity by a larger share.", "The pure crystal's own force constants and scattering rates were calculated once beforehand, in 1,491 core-hours, which the runs below leave out."]}, "run_times": ["r²SCAN relaxation in VASP (63 atoms): 1,159 s on 16 vCPUs (AMD EPYC).", "r²SCAN force constants in VASP, 3 runs (63 atoms): 1,066 to 2,876 s each on 16 vCPUs (AMD EPYC, Intel Xeon).", "the change in the force constants, and the supercell's stability, 4 runs: 2 to 3 s each on 4 vCPUs (AMD EPYC, Intel Xeon).", "r²SCAN relaxation in VASP, 2 runs (175 atoms): 758 to 2,026 s each on 32 vCPUs (AMD EPYC).", "r²SCAN force constants in VASP, 4 runs (175 atoms): 2,220 to 5,572 s each on 32 vCPUs (Intel Xeon).", "the T-matrix, and the Boltzmann equation in phono3py, 3 runs: 163 to 257 s each on 16 vCPUs (AMD EPYC).", "the scattering's phase shifts, for any resonances, 3 runs: 70 to 78 s each on 16 vCPUs (AMD EPYC).", "HSE06 relaxation in VASP (63 atoms): 2,722 s on 16 vCPUs (Intel Xeon).", "HSE06 force constants in VASP, 5 runs (63 atoms): 1,745 to 2,858 s each on 16 vCPUs (AMD EPYC, Intel Xeon).", "PBEsol relaxation in VASP (63 atoms): 132 s on 16 vCPUs (Intel Xeon).", "PBEsol force constants in VASP (63 atoms): 1,545 s on 16 vCPUs (AMD EPYC)."]}